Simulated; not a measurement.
{"formula": "NiS2", "space_group": "Pa-3", "property": "the elastic constants, and the bulk, shear and Young's moduli", "method": {"name": "small strains, starting from the crystal as relaxed in vdW-DF3-opt2", "program": "VASP 6.6.1", "run_in": "vdW-DF3-opt2", "as_run": ["VASP strained the relaxed crystal, in vdW-DF3-opt2."], "in_general": "The cell is strained slightly along each independent direction, its atoms are relaxed, and the elastic constants are read from the stresses, in the ground state's own method and magnetic order. The moduli are Hill's means for a dense polycrystal at 0 K. They say how a perfect crystal gives at first, and nothing of when it yields or breaks. Our DFT code, VASP or ABINIT gives the forces and stresses, and our own scripts fit the constants to them. Outside our DFT code they also relax the atoms, and they correct VASP's stress for its cutoff.", "caveats": ["The ground state's runs didn't search the filling of the open d or f shell, so a state of lower energy, perhaps with a gap, may have been missed."]}, "notes": ["VASP strained the relaxed crystal, in vdW-DF3-opt2."], "structure": {"cell": {"a": 5.591}, "sites": [["Ni", "4a", 0, 0, 0], ["S", "8c", 0.3914, 0.3914, 0.3914]], "relaxed_in": "vdW-DF3-opt2", "starting_structure": "a measured one from the Crystallography Open Database"}, "values": {"bulk_modulus_in_GPa": 107, "shear_modulus_in_GPa": 49, "Young's_modulus_in_GPa": 127}, "notes_on_the_results": {"notes": ["Elastic constants in GPa (atoms relaxed under strains of about 2%, averaged over magnetic domains): C₁₁ = 159, C₁₂ = 80.7, C₄₄ = 56.5.", "A polycrystal, by Hill's mean: bulk modulus 107 GPa, shear modulus 48.7 GPa, Young's modulus 127 GPa, Poisson's ratio 0.30."]}, "run_times": {"this_calculation": ["The learned potential PET-OMat, finite-difference Hessian to precondition DFT's relaxation, 8 runs (12 atoms): 10 to 14 s each on 4 vCPUs (Intel Xeon), summing to 92 s.", "VASP, vdW-DF3-opt2 relaxation in a fixed cell for the elastic constants, 8 runs (12 atoms, 1,210 k-points, spin-polarised): from 32 min (2 steps) to 2.0 h (3 steps) on 16 vCPUs, summing to 11 h.", "Together these used 180 vCPU-hours."]}}